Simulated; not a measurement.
{"reaction": "Ge(NMe2)4 → GeH(NMe2)3 + MeN=CH2", "what": "β-Hydride elimination from NMe2 in tetrakis(dimethylamino)germane, in the gas", "ligands": {"NMe2": "dimethylamido"}, "about": "Each species is calculated as one uncharged molecule in vacuum, in its lowest form found, whatever its form in a real solid, liquid or vapour. Molecules are chosen to fill series, and some have never been made.", "series": ["β-Hydride elimination from NMe2 in M(NMe2)4, in the gas", "β-Hydride elimination from X in GeX4, in the gas", "β-Hydride elimination from NMe2 in Ge(NMe2)Z3, in the gas"], "method": {"program": "The DFT code, in Gaussian basis sets, with all electrons and scalar relativity (X2C).", "structures": "Shapes, conformers and spins were searched with the learned potential OrbMol-v2. The lowest few of each spin were then relaxed in PBE0-D3(BJ), which also gave the harmonic vibrations. That used x2c-TZVPPall on C and H, and the energies' basis on other atoms.", "energies": "Single points on those structures, each with a search for lower electronic states, in x2c-TZVPPall (quadruple zeta from K on) with added diffuse functions, and with no counterpoise correction. Open shells are unrestricted, and so is a singlet where that lowers it. Each species has the spin that is lowest in ωB97M-V, which is the main method. ωB97M(2) is a double hybrid.", "CCSD(T)": "On restricted Hartree–Fock orbitals, in x2c-TZVPPall, plus MP2's change on going to x2c-QZVPPall with added diffuse functions. Hf to Hg instead have cc-pwCVTZ-PP and cc-pwCVQZ-PP, with core potentials. The valence is correlated, with any shells just under it, and the rest is frozen. It isn't extrapolated to a complete basis.", "thermal_terms": "An ideal gas at 1 bar, of rigid rotors with PBE0-D3(BJ)'s unscaled harmonic vibrations. The entropy of modes under about 100 cm⁻¹ is damped by Grimme's formula. Only one conformer counts, so entropies and free energies of floppy molecules are rough. All the methods share these terms, and the spin–orbit shift.", "charges_and_bond_orders": "Intrinsic charges and spin populations come from the DFT code's own form of intrinsic atomic orbitals, and bond orders are Wiberg–Mayer indices in similar orbitals.", "spin_orbit_coupling": "Only degenerate radicals' first-order lowering is counted, from their PBE0 orbitals, or for a free atom from the DFT code's built-in PBE atom."}, "check_against_measurements": "This kind of step is unchecked, as the check had no such case. On 16 measured enthalpies of reductive elimination (of H2, CH4, SiH4 or a halogen, mostly from groups 13 and 14), ωB97M-V is off by a mean of 11 kJ/mol (3.7%), and passes the marks that were set beforehand.", "check_of_the_search": "Of 139 random reactions that were searched again, with 2.5 times the effort and other random starts, 0 of 263 species and 2 of 32 saddles came out over 4 kJ/mol lower. The largest fall in a barrier was 41 kJ/mol (13%). The reaction enthalpies moved by a mean of 0.1 kJ/mol (0.04%). That leaves out 1 whose repeat hadn't ended.", "products_less_reactants": {"enthalpy_at_298_K_kJ_per_mol": {"ωB97M-V": 115.7, "PBE0-D3(BJ)": 120.7, "r²SCAN-D4": 113.7, "ωB97M(2)": 116.5, "CCSD(T)": 114.4}, "agreement": "The 5 values agree on its sign. They span 7 kJ/mol, or 6% of ωB97M-V's.", "its_parts_kJ_per_mol": {"ωB97M-V electronic energy": 132.4, "spin–orbit shift": 0.0, "PBE0-D3(BJ) zero-point energy": -17.6, "heating to 298 K": 0.9}, "PBE0-D3(BJ)_entropy_at_298_K_J_per_mol_K": 193, "ωB97M-V_Gibbs_energy_at_1_bar_kJ_per_mol": {"298 K": 58, "500 K": 19, "700 K": -21}, "D3(BJ)_dispersion's_part_of_PBE0's_value_kJ_per_mol": 23.1}, "barrier": {"path": "One step, in the reactant's spin, in which a hydrogen moves from the ligand's β carbon to the centre, through a four-membered ring. No other mechanism was searched, and one may be faster.", "search": "It's the lowest found in 40 tries with the learned potential OrbMol-v2, refined in PBE0-D3(BJ). It was followed downhill to both sides in PBE0-D3(BJ) too.", "check_against_measurements": "This reaction counts as unchecked, as the check had too few cases like it. A check on 9 measured activation energies (of β-hydride elimination from alkyls of B, Al and Ga, and of the decay of SiH4, Si2H6 and GeH4) missed its marks, as only 5 gave a saddle in PBE0. With ωB97M-V added for such saddles, 9 of the same cases give one, and ωB97M-V is off by a mean of 10 kJ/mol (6.3%), and most on Si2H6, whose saddle lies under its products. Its changes between like molecules are 83% off, and too few are clear for a verdict.", "from_the_separate_reactants_to_the_saddle_without_tunnelling": {"enthalpy_at_298_K_kJ_per_mol": {"ωB97M-V": 309.6, "PBE0-D3(BJ)": 297.5, "r²SCAN-D4": 281.5, "ωB97M(2)": 310.6, "CCSD(T)": 311.2}, "agreement": "The 5 values agree on its sign. They span 30 kJ/mol, or 10% of ωB97M-V's.", "its_parts_kJ_per_mol": {"ωB97M-V electronic energy": 328.3, "spin–orbit shift": 0.0, "PBE0-D3(BJ) zero-point energy": -17.4, "heating to 298 K": -1.3}, "PBE0-D3(BJ)_entropy_at_298_K_J_per_mol_K": 8, "ωB97M-V_Gibbs_energy_at_1_bar_kJ_per_mol": {"298 K": 307, "500 K": 305, "700 K": 302}, "D3(BJ)_dispersion's_part_of_PBE0's_value_kJ_per_mol": -1.5}, "saddle_in_PBE0-D3(BJ)": {"imaginary_wavenumber_cm⁻¹": 768, "breaking": [{"bond": "C–H", "length_Å": 1.871, "order": 0.21}, {"bond": "Ge–N", "length_Å": 2.09, "order": 0.42}], "forming": [{"bond": "Ge–H", "length_Å": 1.811, "order": 0.44}], "moving_hydrogen's_intrinsic_charge_e": -0.27, "centre's_intrinsic_charge_e": 1.18, "atoms_Å": "Ge 0.000 0.000 0.000; C 0.414 2.319 1.560; N 0.944 1.025 1.216; C 2.383 1.001 1.208; H 0.705 3.108 0.851; H 0.779 2.608 2.553; H -0.675 2.292 1.594; H 2.743 0.020 0.901; H 2.767 1.208 2.215; H 2.820 1.761 0.539; C 0.912 -2.701 -0.569; N 0.879 -1.606 0.355; C 1.103 -2.030 1.712; H 0.719 -2.356 -1.585; H 0.167 -3.482 -0.338; H 1.895 -3.195 -0.557; H 2.102 -2.476 1.824; H 1.033 -1.184 2.395; H 0.378 -2.792 2.043; C -0.200 0.787 -2.424; N 0.683 -0.052 -1.975; C 2.082 0.167 -2.238; H -1.251 0.549 -2.318; H -0.543 1.555 -0.753; H 0.056 1.575 -3.136; H 2.251 0.435 -3.285; H 2.637 -0.744 -2.017; H 2.490 0.966 -1.605; C -2.211 -1.709 0.649; N -1.773 -0.414 0.200; C -2.840 0.542 0.110; H -1.375 -2.401 0.701; H -2.960 -2.131 -0.035; H -2.671 -1.658 1.647; H -2.458 1.496 -0.260; H -3.315 0.720 1.085; H -3.628 0.195 -0.575"}}, "rates": {"method": "Transition-state theory for this one path, with no tunnelling or recrossing. It's capped where the step or its reverse would outrun the collisions of hard spheres 5 Å across. It's the forward rate alone, in the high-pressure limit, so a small molecule at a reactor's pressure can be far slower, and a surface far faster. The rates aren't checked against measurements, and an error of 10 kJ/mol changes one 8-fold at 300 °C. The methods share their entropies, whose error can be tenfold too, and isn't in the spread.", "200 °C": {"log10_of_the_rate_per_s": {"ωB97M-V": -20.7, "PBE0-D3(BJ)": -19.4, "r²SCAN-D4": -17.6, "ωB97M(2)": -20.8, "CCSD(T)": -20.9}, "spread_across_methods_in_powers_of_ten": 3.3, "in_ωB97M-V": {"set_by": "the saddle", "ΔH_kJ_per_mol": 309, "log10_of_the_prefactor_of_exp(−ΔH/RT)_per_s": 13.5}}, "300 °C": {"log10_of_the_rate_per_s": {"ωB97M-V": -14.6, "PBE0-D3(BJ)": -13.5, "r²SCAN-D4": -12.1, "ωB97M(2)": -14.7, "CCSD(T)": -14.8}, "spread_across_methods_in_powers_of_ten": 2.7, "in_ωB97M-V": {"set_by": "the saddle", "ΔH_kJ_per_mol": 310, "log10_of_the_prefactor_of_exp(−ΔH/RT)_per_s": 13.6}}, "400 °C": {"log10_of_the_rate_per_s": {"ωB97M-V": -10.3, "PBE0-D3(BJ)": -9.4, "r²SCAN-D4": -8.2, "ωB97M(2)": -10.4, "CCSD(T)": -10.5}, "spread_across_methods_in_powers_of_ten": 2.3, "in_ωB97M-V": {"set_by": "the saddle", "ΔH_kJ_per_mol": 310, "log10_of_the_prefactor_of_exp(−ΔH/RT)_per_s": 13.7}}}, "species": [{"species": "Ge(NMe2)4", "name": "tetrakis(dimethylamino)germane", "formula": "C8H24GeN4", "spin": "singlet", "starts_relaxed": {"by the learned potential": 32, "by DFT, until clearly higher": 2}, "in_PBE0-D3(BJ)": {"bonds_to_the_centre": [{"ligand": "NMe2", "count": 4, "distances_Å": {"Ge–N": 1.83}, "bond_order": 0.82, "relaxed_force_constant_N_per_m": 310, "ligand's_intrinsic_charge_e": -0.33}], "angles_degrees": {"N–Ge–N": [105, 118]}, "centre's_charge_e": {"intrinsic": 1.3, "Bader": 2.19}, "dipole_moment_D": 0.01, "highest_filled_level_eV": -5.77, "orbital_gap_eV": 5.52, "zero_point_energy_kJ_per_mol": 865.4, "entropy_at_298_K_J_per_mol_K": 573, "strongest_harmonic_infrared_bands_[cm⁻¹,km/mol]": [[590, 142], [995, 458], [1236, 250], [2965, 762], [3020, 445]], "atoms_Å": "Ge 0.000 0.000 0.000; C 0.221 2.249 1.682; N 0.792 0.969 1.336; C 2.233 0.969 1.415; H 0.631 3.072 1.077; H 0.426 2.486 2.734; H -0.860 2.239 1.543; H 2.637 0.014 1.079; H 2.558 1.129 2.451; H 2.690 1.762 0.804; C 0.547 -2.557 -1.049; N 0.839 -1.627 0.015; C 1.029 -2.286 1.285; H 0.336 -2.025 -1.978; H -0.319 -3.199 -0.825; H 1.404 -3.219 -1.225; H 1.916 -2.932 1.252; H 1.175 -1.555 2.080; H 0.175 -2.922 1.565; C -0.561 1.810 -2.085; N 0.159 0.614 -1.717; C 1.453 0.534 -2.351; H -0.794 1.801 -3.157; H -1.500 1.878 -1.536; H 0.014 2.728 -1.885; H 1.341 0.448 -3.439; H 2.001 -0.341 -1.999; H 2.076 1.421 -2.157; C -2.219 -0.222 1.719; N -1.792 0.044 0.366; C -2.703 -0.494 -0.615; H -1.476 0.132 2.434; H -2.384 -1.295 1.907; H -3.164 0.294 1.929; H -2.317 -0.341 -1.624; H -3.677 0.006 -0.545; H -2.880 -1.572 -0.483"}}, {"species": "GeH(NMe2)3", "name": "tris(dimethylamino)germane", "formula": "C6H19GeN3", "spin": "singlet", "starts_relaxed": {"by the learned potential": 32, "by DFT, until clearly higher": 3}, "in_PBE0-D3(BJ)": {"bonds_to_the_centre": [{"ligand": "H", "count": 1, "distances_Å": {"Ge–H": 1.536}, "bond_order": 0.87, "relaxed_force_constant_N_per_m": 258, "ligand's_intrinsic_charge_e": -0.13}, {"ligand": "NMe2", "count": 3, "distances_Å": {"Ge–N": 1.831}, "bond_order": 0.84, "relaxed_force_constant_N_per_m": 312, "ligand's_intrinsic_charge_e": -0.33}], "angles_degrees": {"H–Ge–N": [106, 119], "N–Ge–N": [104, 119]}, "centre's_charge_e": {"intrinsic": 1.1, "Bader": 2.01}, "dipole_moment_D": 0.42, "highest_filled_level_eV": -5.76, "orbital_gap_eV": 5.52, "zero_point_energy_kJ_per_mol": 668.6, "entropy_at_298_K_J_per_mol_K": 506, "strongest_harmonic_infrared_bands_[cm⁻¹,km/mol]": [[998, 296], [1247, 156], [2105, 137], [2962, 573], [3020, 311]], "atoms_Å": "Ge 0.000 0.000 0.000; H -1.090 0.858 -0.660; C 0.047 -2.705 0.822; N -0.746 -1.655 0.233; C -1.686 -2.134 -0.747; H -0.596 -3.418 1.353; H 0.750 -2.288 1.545; H 0.622 -3.276 0.077; H -1.205 -2.672 -1.580; H -2.403 -2.825 -0.287; H -2.256 -1.303 -1.169; C -0.257 0.235 2.796; N 0.600 0.457 1.658; C 1.443 1.618 1.804; H 0.344 0.035 3.692; H -0.897 1.103 3.020; H -0.903 -0.626 2.622; H 2.040 1.770 0.904; H 2.128 1.487 2.650; H 0.867 2.538 1.991; C 2.672 -0.564 -0.724; N 1.475 0.160 -1.072; C 1.289 0.303 -2.492; H 2.702 -1.576 -1.156; H 3.561 -0.030 -1.085; H 2.757 -0.657 0.360; H 2.116 0.873 -2.932; H 1.240 -0.662 -3.021; H 0.366 0.848 -2.704"}}, {"species": "MeN=CH2", "name": "N-methylmethanimine", "formula": "C2H5N", "smiles": "C=NC", "spin": "singlet"}], "run_times": ["search over shapes, conformers and spins, with the learned potential OrbMol-v2, 3 runs (8 to 37 atoms): 23 to 339 s each on 4 vCPUs (AMD EPYC, Intel Xeon).", "PBE0-D3(BJ) relaxations and vibrations, in the DFT code, 2 runs (29 to 37 atoms): 183 to 274 s each on 16 vCPUs (AMD EPYC).", "single points in four functionals, with PBE0's charges and bond orders, in the DFT code, 3 runs (29 to 37 atoms): 76 to 172 s each on 16 vCPUs (AMD EPYC).", "PBE0-D3(BJ) relaxations and vibrations, in the DFT code (8 atoms): 34 s on 4 vCPUs (AMD EPYC).", "single points in four functionals, with PBE0's charges and bond orders, in the DFT code (8 atoms): 23 s on 4 vCPUs (AMD EPYC).", "CCSD(T) in a triple-zeta basis, and MP2 in a quadruple-zeta one, in the DFT code (37 atoms): 75 s on one H200.", "CCSD(T) in a triple-zeta basis, and MP2 in a quadruple-zeta one, in the DFT code, 2 runs (29 to 37 atoms): 39 to 89 s each on one H100.", "CCSD(T) in a triple-zeta basis, and MP2 in a quadruple-zeta one, in the DFT code (8 atoms): 6 s on 8 vCPUs (AMD EPYC).", "search for the saddle point, with the learned potential OrbMol-v2 (37 atoms): 1,067 s on 4 vCPUs (Intel Xeon).", "PBE0-D3(BJ) saddle search and vibrations, in the DFT code (37 atoms): 819 s on 16 vCPUs (AMD EPYC)."]}